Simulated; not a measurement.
{"title": "AlCl₃(g) → AlCl₂* + Cl*, at neighbouring atoms of two dimers in one row (bare Si and bare Si) on otherwise H-covered Si(001)-2×1", "sort": "dissociative adsorption", "process": "epitaxy on Si from the vapour, or its doping, pretreatment or contamination", "equation": "AlCl₃(g) → AlCl₂* + Cl*", "surface": "H-covered Si(001)-2×1: rows of dimers, eight to a cell. Each dangling bond bears H, except at the reacting site. The site is neighbouring atoms of two dimers in one row (Si and Si), which are bare. What it costs to uncover a site isn't counted. In the equation, * marks a group on the surface.", "molecules": ["aluminium trichloride"], "series": [{"series": "dissociative adsorption, as the reaction changes (crystal: Si; face: (001)-2×1; cover of the other sites: H; at neighbouring atoms of two dimers in one row (bare Si and bare Si))", "what_changes": "the reaction", "here": "AlCl₃(g) → AlCl₂* + Cl*"}, {"series": "dissociative adsorption, as the site changes (reaction: AlCl₃(g) → AlCl₂* + Cl*; crystal: Si; face: (001)-2×1; cover of the other sites: H)", "what_changes": "the site", "here": "at neighbouring atoms of two dimers in one row (bare Si and bare Si)"}], "method": {"slab": "The slab has 7 atomic layers, and was built at the bulk's r²SCAN+rVV10 lattice constants. Its lowest two layers are held, as is the underside's ending of H. The top's reconstruction and cover were chosen, and weren't tested against others. For this record DFT relaxed all but the 64 held atoms of the slab's 158 (Si₁₁₂H₄₆), in a periodic cell of 15.37 by 15.37 Å at 90° (2.36 nm²) that is 25 Å high.", "dft": "Plane-wave PAW DFT in our DFT code, with a cutoff of 510 eV (around which the plane waves fade out), the single k-point (0.25, 0.25), Gaussian smearing of 0.02 eV and a dipole correction. Each gas is one molecule in a box, at the same cutoff. Structures were converged on r²SCAN+rVV10's own forces, to 0.03 eV/Å unless a doubt says otherwise, by our optimiser, in which a learned potential only chooses the next point. Each energy is then a single point with a search for lower electronic states, magnetic ones included. The values in HSE06-D3(BJ), rev-vdW-DF2, RPBE and ωB97M-V are such single points on r²SCAN+rVV10's structures, and not those methods' own minima or saddles. RPBE has no dispersion term, so can put a state that dispersion binds, as it does a large adsorbed molecule, far too high.", "search": "Paths were searched with the potential PET-MAD (PET-MAD-S 1.6, learned from r²SCAN without spin), with D3(BJ) added. From 2 choices of reacting atoms it relaxed 80 poses with the bonds half made, tried to climb from 6 of them to saddles, and drove the bonds from 26 other starts, and found 26 paths, repeats included. One of the lowest paths was then tried in DFT. A lower path, or another reaction altogether, may exist. Any barrier between the gas and the path's start wasn't searched for in DFT."}, "known_errors": ["This sort of step missed our check against measurements. Against 3 measured activation energies of hydrides' and HCl's sticking on Si(001) and Ge(001), with zero-point terms added and the lowest of our mechanisms for each, r²SCAN+rVV10 was off by 0.33 eV on average (98% of their mean size), and too low in each. On the same structures the error was 0.26 eV (77%) in HSE06-D3(BJ), 0.21 eV (62%) in rev-vdW-DF2, 0.19 eV (57%) in RPBE. An apparent activation energy of sticking is only a rough measure of the saddle's energy from the gas.", "In 94 random steps of this kind, a second search with two to four times the tries found a path more than 0.1 eV lower, or one with no barrier, in 6, where barriers averaged 1.0 eV. Six slower ones hadn't ended, and neither search can find a mechanism that wasn't among its routes.", "On our structures, mostly of non-metals, VASP's single points repeated 133 of r²SCAN+rVV10's barriers to 0.008 eV on average (1% of their mean size), and 159 reaction energies to 0.012 eV (1%). A finer k-mesh moved such values by under 0.01 eV on average (under 1%), and by 0.17 eV at most.", "Energies are electronic ones, extrapolated to no smearing, with no zero-point, thermal or entropy terms and no spin–orbit coupling. They hold for this slab and coverage, and the slab's size wasn't varied for this case."], "doubts": ["Some of these results are doubtful; see the notes after them."], "reacting_bonds": {"site_and_mechanism": "AlCl₂ goes to a surface Si atom and Cl to the other", "bonds_to_form": ["Al159–Si11", "Cl160–Si15"], "bonds_to_break": ["Al159–Cl160"]}, "outcome": "No saddle was found, and the barrier is unknown. The atoms were dragged into the product's bonding, and fell out of it when they were let go.", "values": [{"quantity": "barrier", "definition": "No saddle was found, in r²SCAN+rVV10. The other methods didn't test that.", "eV": null}], "states": {"about": "All of these are r²SCAN+rVV10's, unless a key names another method. An atom's number is its place in the cell, and a bonded neighbour is any atom within about 1.3 times the sum of the covalent radii, which at a saddle can be a mere contact. Energies count from the surface before the step, with any arriving gas far away. Stiff vibrations are the harmonic ones above 1300 cm⁻¹, of the atoms around the reacting bonds alone. Bader's charges are left out where their basins were doubtful, and on a slab with covalent bonds between like atoms, where their signs can mislead. Löwdin's are on another scale, and are too positive by the electrons that their orbitals miss, as their mean shows. Atoms' moments are Hirshfeld's. A slab's gap and edges are those of the whole thin slab at its k-points, surface states and underside included, so they aren't the material's own. Those points omit Γ, so they can overstate even the slab's gap, and serve only to compare states. Where a molecule has no bound empty level, its LUMO is a state of its box. The dipole is the whole cell's, and is positive where its positive end is on top.", "in_order": [{"state": "the surface before the step", "is": "a minimum", "stiff_vibrations_per_cm": [2157, 2160], "bonded_neighbours_Å": {"Si11": "Si27 2.34, Si23 2.34, Si12 2.40", "Si15": "Si31 2.34, Si27 2.34, Si16 2.40"}, "loewdin_charges_e": {"Si11": 0.03, "Si15": 0.02, "mean of all atoms": 0.04}, "moments_muB": {"cell": 0.0, "Si15": -0.57, "Si11": 0.57}, "gap_eV": {"r²SCAN+rVV10": 1.24, "HSE06-D3(BJ)": 1.55}, "band_edges_from_the_vacuum_eV": {"r²SCAN+rVV10": {"highest_filled": -5.13, "lowest_empty": -3.89}, "HSE06-D3(BJ)": {"highest_filled": -5.3, "lowest_empty": -3.74}}, "dipole_e_Å": 0.19}, {"state": "the arriving gas", "is": "a molecule of AlCl₃", "lengths_Å": {"Al159–Cl160": 2.07}, "bonded_neighbours_Å": {"Al159": "Cl161 2.07, Cl162 2.07, Cl160 2.07", "Cl160": "Al159 2.07"}, "loewdin_charges_e": {"Al159": 1.07, "Cl160": -0.28, "mean of all atoms": 0.06}, "homo_lumo_gap_eV": {"r²SCAN+rVV10": 6.51, "HSE06-D3(BJ)": 7.14}}, {"state": "the path's start", "is": "a minimum", "energy_eV": -2.39, "lengths_Å": {"Al159–Si11": 2.45, "Cl160–Si15": 2.19, "Al159–Cl160": 2.5}, "stiff_vibrations_per_cm": [2169, 2176], "bonded_neighbours_Å": {"Si11": "Si27 2.36, Si23 2.38, Si12 2.41, Al159 2.45", "Si15": "Cl160 2.19, Si27 2.33, Si31 2.36, Si16 2.40", "Al159": "Cl161 2.11, Cl162 2.11, Cl160 2.50, Si11 2.45", "Cl160": "Si15 2.19, Al159 2.50"}, "loewdin_charges_e": {"Si11": -0.14, "Si15": 0.31, "Al159": 0.75, "Cl160": -0.13, "mean of all atoms": 0.04}, "gap_eV": {"r²SCAN+rVV10": 1.94, "HSE06-D3(BJ)": 2.4}, "dipole_e_Å": -0.36}, {"state": "the path's end", "is": "no minimum, but the point to which the atoms were dragged", "energy_eV": -2.32, "lengths_Å": {"Al159–Si11": 2.43, "Cl160–Si15": 2.14, "Al159–Cl160": 2.89}}]}, "structures": {"about": "Positions in Å of the reacting groups and the atoms that hold them, with the vacuum along +z. The slab is periodic in its plane, so two bonded atoms may be printed a cell apart. The minima and saddles are r²SCAN+rVV10's.", "the path's start": "Si11 8.41 7.75 15.06; Si12 10.82 7.70 14.98; Si15 8.45 11.46 14.84; Si16 10.85 11.51 14.97; Si23 7.79 5.81 13.83; Si27 7.83 9.55 13.64; Si31 7.77 13.47 13.79; Al159 7.78 8.64 17.26; Cl160 7.64 11.10 16.84; Cl161 5.83 8.37 18.01; Cl162 9.34 8.65 18.68"}, "notes_on_the_results": {"doubts": ["The path's start is a minimum at -2.39 eV in r²SCAN+rVV10, in which Al159–Cl160 parted already. No saddle was located for that, and the path covers only the way on from there."]}, "run_times": ["relaxations with the learned potential PET-MAD and D3(BJ) (158 atoms): 51 s on 8 vCPUs (AMD EPYC).", "r²SCAN+rVV10 relaxation in our DFT code, with the learned potential PET-MAD choosing the steps, 6 runs (158 to 162 atoms): 43 to 257 s each on 16 vCPUs (AMD EPYC, Intel Xeon).", "r²SCAN+rVV10 single point in our DFT code, with a search for lower electronic states, 8 runs (158 to 162 atoms): 151 to 313 s each on 16 vCPUs (AMD EPYC).", "search for the step's paths with the learned potential PET-MAD and D3(BJ) (162 atoms): 1,159 s on 16 vCPUs (AMD EPYC).", "r²SCAN+rVV10 relaxation of a molecule in our DFT code, with the learned potential PET-MAD choosing the steps (4 atoms): 15 s on 8 vCPUs (AMD EPYC).", "r²SCAN+rVV10 single point of a molecule in our DFT code, with a search for lower electronic states (4 atoms): 17 s on 8 vCPUs (AMD EPYC).", "r²SCAN+rVV10 search for saddles and their ends in our DFT code, with the learned potential PET-MAD choosing the steps (162 atoms): 882 s on 16 vCPUs (Intel Xeon).", "rev-vdW-DF2 single point of a molecule in our DFT code, with a search for lower electronic states (4 atoms): 14 s on 8 vCPUs (AMD EPYC).", "RPBE single point of a molecule in our DFT code, with a search for lower electronic states (4 atoms): 5 s on 8 vCPUs (AMD EPYC).", "HSE06-D3(BJ) single point of a molecule in our DFT code, with a search for lower electronic states (4 atoms): 14 s on 8 vCPUs (AMD EPYC).", "ωB97M-V single point of a molecule in our DFT code, with a search for lower electronic states (4 atoms): 46 s on 8 vCPUs (AMD EPYC).", "rev-vdW-DF2 single point in our DFT code, with a search for lower electronic states, 2 runs (158 to 162 atoms): 95 to 177 s each on 16 vCPUs (AMD EPYC, Intel Xeon 6975P-C).", "RPBE single point in our DFT code, with a search for lower electronic states, 2 runs (158 to 162 atoms): 74 to 117 s each on 16 vCPUs (AMD EPYC).", "HSE06-D3(BJ) single point in our DFT code, with a search for lower electronic states (158 atoms): 20 s on one H200.", "ωB97M-V single point in our DFT code, with a search for lower electronic states (158 atoms): 78 s on one H200.", "HSE06-D3(BJ) single point in our DFT code, with a search for lower electronic states (162 atoms): 26 s on one H100.", "ωB97M-V single point in our DFT code, with a search for lower electronic states (162 atoms): 69 s on one H100.", "r²SCAN+rVV10 force constants by finite differences in our DFT code (4 atoms): 72 s on 8 vCPUs (AMD EPYC).", "r²SCAN+rVV10 force constants by finite differences in our DFT code, 2 runs (158 to 162 atoms): 1,011 to 2,165 s each on 16 vCPUs (AMD EPYC).", "search for the lowest product with the learned potential PET-MAD and D3(BJ) (162 atoms): 327 s on 16 vCPUs (AMD EPYC)."]}